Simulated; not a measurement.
{"material": "amorphous SiO₂/largely crystalline HfO₂ with an oxide layer of 75% Tb and 25% Y", "family": "dipole layers between amorphous silica and largely crystalline hafnia", "design": {"dopant": "Tb", "codopant": "Y", "share": 25}, "added_cations_1e14_per_cm2": {"Tb": 5.44, "Y": 1.81}, "method": "Learned potentials made this structure. NEP89 quenched the two films, and PET-MAD relaxed them, and then, with every mass set to 25 u, melted the middle of the stack at 5000 K, held it at 3200 K for 4.5 ps, cooled it to 1400 K in 9 ps and then to 100 K, and relaxed it. r²SCAN in our DFT code at 500 eV (PAW, Γ point, dipole correction) then relaxed it for up to 12 steps, towards 0.12 eV/Å. Atoms tagged 0 stayed where the potentials put them, and those tagged 2 moved as one body. The undoped stacks' and crystalline oxides' values were calculated beforehand in our DFT code, with the same PAW files. A threshold shift is the vacuum step of a blank, which is the same stack with a layer of HfO₂, less this stack's. The learned potential is poor for open 4f shells, so it melted Y in place of Tb, and only the DFT relaxation tells the two apart. There Tb is trivalent, with its 4f electrons held in the core, so their levels are left out of the gap.", "check_against_measurements": "This method missed its check: for six elements, differences between mean shifts were 0.32 V off, where 0.25 was allowed and predicting no change gives 0.44. That supports a large change's direction, and not its size. The other quantities are unchecked. No measured shift was compared for Tb. Measured with Y alone, in other stacks: −0.14 V for 0.1 nm of its oxide, and −0.22 V for 0.7 nm (Zheng et al., IEEE Transactions on Electron Devices, 2022).", "limits": "There is no silicon channel, gate metal or fixed charge, and the layer was put at the interface by hand. The potentials have no explicit long-range electrostatics. PET-MAD's energies favour large dipoles more than r²SCAN's do, so it probably exaggerates differences between layers. The slab's free faces can set its gap. The melt's height is fixed by an assumed volume for each oxide, which the added thickness mostly repeats.", "note": "This is one small glass. Its step scatters from glass to glass by 0.6 to 1.2 V, depending on the layer, so only the mean of many is a prediction. A state's shares are as our DFT code divides it among the atoms, and another division would give other shares.", "caution": "Some of these results are doubtful; see the notes after them.", "zero_of_the_shifts": "The blank only adds HfO₂ to HfO₂, which should shift nothing, yet its vacuum step lies 0.26 ± 0.05 V from that of the stack with no layer, for an unknown cause. So the zero of these shifts is unsure by about that much, and those from the blank were mostly more negative than the measured ones.", "threshold_shift_of_all_cells_V": {"mean": -0.45, "standard_error": 0.07, "cells": 126, "mean_from_the_stack_with_no_layer": -0.193}, "r2SCAN": {"vacuum_step_hafnia_less_silica_eV": -0.518, "slab_gap_eV": 3.98, "highest_filled_state_shares": {"Si": 0.0, "O": 0.94, "Hf": 0.03, "Tb": 0.0, "Y": 0.02}, "lowest_empty_state_shares": {"Si": 0.19, "O": 0.65, "Hf": 0.1, "Tb": 0.04, "Y": 0.03}, "threshold_shift_V": -0.875, "largest_force_left_eV_per_angstrom": 0.276, "dopants": {"Tb": {"effective_coordination_number": 5.55, "oxygen_bond_angstrom": 2.278, "share_of_its_oxygens_on_Si": 0.21, "share_of_its_oxygens_on_Hf": 0.86}, "Y": {"effective_coordination_number": 4.67, "oxygen_bond_angstrom": 2.215, "share_of_its_oxygens_on_Si": 0.0, "share_of_its_oxygens_on_Hf": 1.0}}, "Si_O_Si_bridges": 46, "oxygens_on_one_Si": 5, "O_O_bonds": 0}, "structure_from_the_learned_potentials": {"cell_angstrom": [10.5, 10.5, 29.0], "elements": "Si O O O O O O O O O Si Si O Si O O O O O Si O O Si Si Si O O Si O O O O O Si Si Si Si O O O Si O Si O O Si O Si O O O O O O O Si Si O O Si O Si Si O O Si O O O O O Si Hf Hf O Hf Hf O O O Hf O Hf O O O O O O O O O O O Hf Hf O O O O O O O O O O O Hf O O O Hf O Hf Hf O Hf O O Hf O Hf Hf O O Hf O O Hf O O Hf Hf O Hf O O O Hf O Hf O O Hf O O O O Tb O Y O O Tb O Tb Tb O Tb Tb Y O O O", "tags": "01001000000011111010000110011010001111010101011010101011001001100001111011121212221222222221112211222112122112121211121212221112211121211112122111111111111111111111", "positions_angstrom": [[1.001, 0.464, 6.172], [0.777, 9.391, 10.096], [0.733, 9.462, 5.545], [10.414, 1.648, 5.83], [0.074, 7.582, 11.992], [9.079, 9.995, 8.509], [3.467, 5.588, 7.384], [7.79, 6.24, 5.184], [2.524, 7.428, 5.559], [0.857, 7.606, 7.497], [3.625, 1.691, 6.636], [9.263, 5.832, 5.766], [9.887, 2.339, 12.48], [4.518, 8.004, 10.504], [6.932, 3.858, 11.714], [7.384, 9.53, 15.908], [3.416, 6.82, 10.949], [1.061, 4.887, 7.733], [1.993, 9.125, 12.612], [0.24, 6.236, 8.127], [2.949, 3.075, 7.122], [9.174, 3.035, 7.863], [0.988, 7.881, 5.894], [7.854, 5.043, 11.161], [3.009, 5.184, 11.063], [4.939, 6.402, 5.236], [7.831, 2.153, 5.806], [9.371, 1.104, 11.626], [0.146, 6.31, 9.726], [4.55, 7.909, 7.316], [5.235, 1.546, 10.319], [6.599, 3.22, 7.863], [0.977, 0.293, 7.778], [2.572, 4.368, 7.996], [6.562, 2.2, 11.282], [0.026, 10.478, 9.095], [0.137, 6.109, 11.313], [7.52, 8.956, 10.377], [10.41, 6.859, 5.174], [7.573, 8.59, 13.103], [3.802, 6.824, 6.351], [7.677, 2.317, 9.999], [9.294, 2.764, 6.24], [8.04, 4.851, 9.563], [5.089, 1.95, 5.968], [6.988, 8.145, 11.686], [2.862, 4.42, 9.628], [7.906, 3.385, 8.841], [2.861, 2.056, 13.229], [3.947, 0.714, 7.869], [5.358, 8.325, 11.856], [9.305, 6.053, 7.391], [9.939, 10.156, 12.197], [6.349, 5.993, 7.346], [1.532, 5.384, 11.818], [4.218, 2.983, 13.14], [7.565, 9.588, 8.84], [6.233, 4.165, 5.409], [9.374, 5.225, 11.837], [6.339, 5.727, 5.739], [6.504, 0.295, 8.614], [4.952, 0.425, 9.163], [0.613, 9.139, 11.721], [2.498, 0.951, 5.724], [7.126, 8.416, 7.821], [6.422, 2.822, 6.276], [9.533, 4.225, 5.514], [7.269, 6.505, 11.661], [5.532, 7.122, 9.589], [3.875, 4.293, 12.109], [4.323, 9.477, 9.795], [5.906, 7.376, 8.051], [1.641, 5.832, 19.611], [8.708, 3.802, 19.506], [4.168, 2.538, 18.578], [8.732, 7.148, 23.397], [5.338, 5.094, 15.656], [1.728, 8.402, 21.813], [10.369, 9.721, 20.267], [1.732, 0.427, 22.008], [3.481, 9.814, 22.296], [5.231, 8.402, 21.815], [7.279, 7.869, 17.064], [10.484, 5.998, 23.821], [3.481, 3.191, 23.768], [8.731, 5.675, 22.011], [10.481, 8.438, 23.77], [5.23, 3.151, 21.811], [6.977, 3.19, 23.767], [6.981, 8.44, 23.772], [3.482, 0.751, 23.821], [7.693, 1.036, 11.974], [5.306, 8.285, 17.899], [6.065, 3.738, 17.096], [3.482, 4.563, 22.296], [10.481, 9.812, 22.299], [9.188, 4.655, 17.752], [7.113, 9.525, 20.203], [10.482, 3.189, 23.766], [6.98, 0.75, 23.826], [1.732, 3.152, 21.812], [8.777, 9.31, 17.994], [0.082, 4.446, 20.167], [3.482, 6.0, 23.824], [3.48, 10.1, 20.134], [8.73, 8.402, 21.815], [5.233, 0.426, 22.007], [7.913, 0.516, 17.338], [1.443, 0.726, 18.827], [5.23, 5.677, 22.008], [3.659, 6.176, 14.877], [6.981, 9.813, 22.301], [9.506, 1.368, 16.435], [1.733, 7.147, 23.395], [5.082, 4.257, 18.922], [8.904, 6.935, 16.101], [5.344, 9.56, 19.373], [8.73, 0.426, 22.012], [2.823, 1.003, 16.122], [5.232, 1.898, 23.395], [2.887, 7.399, 19.387], [8.731, 1.898, 23.396], [5.231, 7.148, 23.397], [6.98, 6.001, 23.821], [1.594, 5.688, 17.617], [2.351, 7.275, 13.916], [7.739, 7.01, 18.806], [10.482, 0.75, 23.822], [1.732, 1.899, 23.395], [0.207, 7.273, 19.639], [2.83, 8.712, 15.124], [1.63, 9.089, 19.531], [6.98, 4.563, 22.296], [8.21, 2.19, 18.57], [10.482, 4.563, 22.296], [4.502, 5.584, 17.532], [6.864, 4.421, 20.021], [3.313, 4.551, 20.095], [8.908, 8.284, 19.746], [1.734, 5.677, 22.005], [2.866, 0.102, 14.299], [3.477, 8.441, 23.767], [8.73, 3.152, 21.813], [10.464, 5.696, 16.453], [10.232, 4.108, 15.291], [1.578, 8.813, 17.579], [0.901, 0.565, 14.526], [10.085, 1.169, 10.129], [8.238, 3.334, 16.198], [5.527, 2.14, 12.646], [0.851, 0.235, 16.793], [5.908, 0.436, 18.088], [6.268, 6.933, 15.563], [4.86, 1.733, 16.526], [4.821, 0.262, 14.592], [7.966, 6.579, 14.198], [6.834, 0.12, 14.088], [6.979, 1.579, 15.741], [0.739, 2.582, 14.021], [3.311, 7.422, 17.116], [2.639, 1.924, 19.971], [4.49, 3.468, 14.678], [0.806, 6.659, 14.818], [7.164, 4.674, 14.746]]}, "structure_after_r2SCAN": {"cell_angstrom": [10.5, 10.5, 29.0], "elements": "Si O O O O O O O O O Si Si O Si O O O O O Si O O Si Si Si O O Si O O O O O Si Si Si Si O O O Si O Si O O Si O Si O O O O O O O Si Si O O Si O Si Si O O Si O O O O O Si Hf Hf O Hf Hf O O O Hf O Hf O O O O O O O O O O O Hf Hf O O O O O O O O O O O Hf O O O Hf O Hf Hf O Hf O O Hf O Hf Hf O O Hf O O Hf O O Hf Hf O Hf O O O Hf O Hf O O Hf O O O O Tb O Y O O Tb O Tb Tb O Tb Tb Y O O O", "tags": "01001000000011111010000110011010001111010101011010101011001001100001111011121212221222222221112211222112122112121211121212221112211121211112122111111111111111111111", "positions_angstrom": [[1.001, 0.464, 6.172], [0.731, 9.342, 10.018], [0.733, 9.462, 5.545], [10.414, 1.648, 5.83], [0.005, 7.606, 11.963], [9.079, 9.995, 8.509], [3.467, 5.588, 7.384], [7.79, 6.24, 5.184], [2.524, 7.428, 5.559], [0.857, 7.606, 7.497], [3.625, 1.691, 6.636], [9.263, 5.832, 5.766], [9.974, 2.378, 12.467], [4.498, 8.043, 10.475], [6.932, 3.898, 11.636], [7.835, 9.965, 15.822], [3.374, 6.885, 10.926], [1.061, 4.887, 7.733], [2.102, 9.143, 12.324], [0.24, 6.236, 8.127], [2.949, 3.075, 7.122], [9.174, 3.035, 7.863], [0.988, 7.881, 5.894], [7.852, 5.1, 11.135], [3.016, 5.228, 11.015], [4.939, 6.402, 5.236], [7.831, 2.153, 5.806], [9.468, 1.145, 11.612], [0.136, 6.346, 9.711], [4.55, 7.909, 7.316], [5.25, 1.576, 10.301], [6.599, 3.22, 7.863], [0.977, 0.293, 7.778], [2.572, 4.368, 7.996], [6.607, 2.232, 11.237], [0.022, 10.479, 9.08], [0.157, 6.127, 11.293], [7.464, 9.003, 10.369], [10.41, 6.859, 5.174], [7.607, 8.711, 13.04], [3.802, 6.824, 6.351], [7.697, 2.299, 9.96], [9.294, 2.764, 6.24], [8.058, 4.859, 9.54], [5.089, 1.95, 5.968], [6.956, 8.201, 11.685], [2.894, 4.429, 9.603], [7.906, 3.385, 8.841], [3.002, 2.287, 13.158], [3.947, 0.714, 7.869], [5.316, 8.334, 11.854], [9.305, 6.053, 7.391], [10.014, 10.188, 12.172], [6.349, 5.993, 7.346], [1.533, 5.363, 11.726], [4.364, 3.188, 13.069], [7.565, 9.588, 8.84], [6.233, 4.165, 5.409], [9.369, 5.279, 11.822], [6.339, 5.727, 5.739], [6.504, 0.295, 8.614], [4.963, 0.448, 9.158], [0.641, 9.139, 11.648], [2.498, 0.951, 5.724], [7.126, 8.416, 7.821], [6.422, 2.822, 6.276], [9.533, 4.225, 5.514], [7.293, 6.582, 11.588], [5.503, 7.131, 9.582], [4.013, 4.441, 12.006], [4.326, 9.51, 9.78], [5.906, 7.376, 8.051], [2.159, 6.454, 19.319], [9.223, 4.363, 19.246], [4.631, 3.072, 18.404], [9.272, 7.849, 23.091], [5.726, 5.461, 15.368], [2.268, 9.103, 21.506], [10.954, 10.405, 19.989], [2.271, 1.128, 21.701], [4.021, 10.515, 21.99], [5.771, 9.103, 21.508], [7.751, 8.252, 16.77], [11.024, 6.699, 23.514], [4.021, 3.892, 23.461], [9.271, 6.376, 21.704], [11.021, 9.139, 23.463], [5.769, 3.852, 21.505], [7.517, 3.891, 23.46], [7.52, 9.141, 23.466], [4.022, 1.452, 23.515], [7.784, 1.106, 11.924], [5.84, 8.705, 17.668], [6.482, 4.171, 16.865], [4.021, 5.264, 21.99], [11.021, 10.514, 21.992], [9.657, 5.165, 17.477], [7.67, 10.177, 19.87], [11.022, 3.891, 23.459], [7.52, 1.452, 23.519], [2.271, 3.854, 21.505], [9.564, 10.089, 17.697], [0.597, 5.089, 19.861], [4.022, 6.701, 23.517], [4.026, 10.695, 19.851], [9.27, 9.103, 21.508], [5.773, 1.128, 21.7], [8.24, 1.051, 17.18], [1.969, 1.284, 18.548], [5.77, 6.378, 21.701], [4.201, 6.486, 14.504], [7.52, 10.514, 21.994], [9.912, 2.014, 15.982], [2.272, 7.848, 23.088], [5.577, 4.784, 18.67], [9.416, 7.413, 15.81], [5.836, 9.928, 19.186], [9.27, 1.127, 21.705], [2.981, 1.583, 15.916], [5.772, 2.599, 23.088], [3.473, 7.989, 19.133], [9.271, 2.599, 23.09], [5.77, 7.849, 23.09], [7.519, 6.702, 23.514], [2.075, 6.267, 17.341], [2.863, 7.599, 13.605], [8.362, 7.672, 18.558], [11.022, 1.452, 23.515], [2.272, 2.601, 23.088], [0.778, 7.943, 19.389], [3.382, 9.007, 14.805], [2.212, 9.681, 19.271], [7.52, 5.265, 21.99], [8.701, 2.728, 18.3], [11.022, 5.264, 21.989], [4.946, 6.037, 17.252], [7.404, 5.049, 19.709], [3.836, 5.199, 19.809], [9.498, 9.018, 19.436], [2.274, 6.379, 21.698], [3.137, 0.477, 14.292], [4.017, 9.142, 23.46], [9.27, 3.853, 21.506], [10.939, 6.161, 16.154], [10.486, 4.676, 14.925], [2.166, 9.362, 17.321], [1.16, 0.54, 14.456], [10.148, 1.196, 10.101], [8.587, 3.831, 15.968], [5.594, 2.198, 12.6], [1.016, 0.621, 16.691], [6.307, 0.869, 17.89], [6.782, 7.222, 15.387], [5.155, 2.189, 16.38], [5.099, 0.574, 14.74], [8.525, 6.809, 13.91], [7.05, 0.39, 14.038], [7.323, 1.983, 15.574], [0.763, 2.668, 14.098], [3.829, 7.915, 16.821], [3.061, 2.537, 19.719], [4.766, 3.752, 14.539], [1.34, 7.025, 14.553], [7.486, 4.999, 14.389]]}, "notes_on_the_results": {"known_limit": "Where our DFT code holds a lanthanide's 4f shell in the core, it uses pslibrary's PAW files with an added f projector. That projector was set by agreement with VASP, so a repeat in VASP isn't wholly independent. "}, "run_times": ["melt and quench of 2 cells with the learned potential PET-MAD, 64 runs (164 atoms): 2,499 to 4,549 s each on 4 vCPUs (AMD EPYC, Intel Xeon).", "r²SCAN relaxation in our DFT code, 127 runs (164 atoms): 147 to 1,082 s each on 16 vCPUs (AMD EPYC, Intel Xeon).", "HSE06 single point in our DFT code, 4 runs (164 atoms): 562 to 1,181 s each on 16 vCPUs (AMD EPYC, Intel Xeon)."]}